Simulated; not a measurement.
{"formula": "NpMgPd6", "space_group": "P4/mmm", "property": "Bader charges", "method": {"name": "r²SCAN, with Bader's analysis of the density", "program": "our DFT code", "known_error": "In our tests on over 100 crystals, our DFT code's and VASP's mean charges of an element differed by 0.01 e in the median, and by about 0.3 e at most, in perchlorates, where our DFT code's match a calculation with all the electrons."}, "notes": ["Sites are numbered by element in the order of the structure's list, and are given only where an element's atoms differ by 0.05 e or more.", "A Bader charge is not an oxidation state: in a salt it's usually smaller, and in an alloy it also counts how the atoms share the space.", "Our own script averages the atoms' charges, and gives any maximum of the density on a bond between two like atoms of a non-metal or metalloid to those atoms.", "Electrons between the atoms, as in an electride, count as an atom's unless the density has a maximum there.", "The values leave out spin–orbit coupling.", "The remaining notes are on the crystal's structure and ground state.", "A partly filled 5f shell has several states in r²SCAN, and a calculation can end in one that is up to 0.1 eV per atom above the lowest, with another gap and another ranking of the magnetic orders. In our tests, r²SCAN's volumes for metals with moments on uranium, plutonium or americium ran from 6% too small to 15% too large.", "The ground state's moments on neptunium are the spins alone, without the orbital moments that spin–orbit coupling brings. The real moments on neptunium, and their order, may be quite different, and in many such metals they vanish.", "DFT can miss strong correlation in the 5f bands of neptunium, so the real states at the Fermi level may be quite different.", "r²SCAN can give a metal moments that are too large, or that the real one lacks, and can choose the wrong order."], "caution": "The crystal's structure or ground state is in some doubt; see the notes after the results.", "structure": {"cell": {"a": 4.073, "c": 7.896}, "sites": [["Np", "1a", 0, 0, 0], ["Mg", "1b", 0, 0, 0.5], ["Pd", "1c", 0.5, 0.5, 0], ["Pd", "1d", 0.5, 0.5, 0.5], ["Pd", "4i", 0, 0.5, 0.2566]], "relaxed_in": "r²SCAN", "starting_structure": "a calculated one from the Alexandria database"}, "values": {"mean_charges_e": {"Np": 1.53, "Mg": 1.61, "Pd": -0.52}, "charges_of_unlike_sites_e": {"Pd1": -0.46, "Pd2": -0.54, "Pd3": -0.53}, "mean_basin_volumes_Å3": {"Np": 17.3, "Mg": 5.6, "Pd": 18.0}}, "ground_state": {"method": "r²SCAN", "program": "our DFT code", "energy_above_hull_meV_per_atom": 0, "magnetic_order": "antiferromagnetic", "kind_of_order_is_decided_in_this_method": false}, "notes_on_the_results": {"notes": ["The remaining notes are on the crystal's structure and ground state.", "Its orders lie further apart than couplings of spins could put them, mostly by their fillings of the 5f orbitals, so the order is in doubt."]}, "run_times": {"this_property": ["Our DFT code, r²SCAN single point with Bader charges (16 atoms, 360 k-points, spin-polarised): 77 s on 16 vCPUs (Intel Xeon)."]}}